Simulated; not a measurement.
{"formula": "SrSeO3", "space_group": "P2_1/m", "property": "point defect", "of": {"defect": "Y on Sr's site"}, "method": {"name": "HSE06 supercell at one k-point, with the atoms held where r²SCAN left them after a search in PBEsol, and corrected for its size", "program": "VASP 6.6.1, with our DFT code for the band gap and the permittivities, and pydefect 0.10.1 for the correction", "known_error": "Twenty donors' levels were 0.13 eV from measured ones on average, but the eight deeper than 0.1 eV were 0.3 off and the worst 1.2."}, "notes": ["Charges from +1 to −1 were calculated, in a supercell of 60 atoms whose images lie 10.5 Å apart. There, at one mean-value k-point, away from Γ, VASP relaxed eleven defect structures with PBEsol, and then, with r²SCAN, the best at each charge that the defect held. A relaxation stops, often at its first step in the second functional, once it is predicted to gain under 4 meV more in the first or 8 meV in the second, and that gain is counted. One that runs out of steps may have up to 50 meV left. The size correction (after Kumagai and Oba) uses a static permittivity of 7.7 to 18.5 by axis.", "This Y has its usual valence at a charge of +1, so at −1 the last electrons may be trapped on the host's atoms beside it. Only the nearest neighbours are listed, so longer bonds may be left out.", "The remaining notes are on the crystal's structure and ground state.", "The gap in r²SCAN is typically 20 to 30% too narrow, by our tests."], "caution": "Some of these results are doubtful; see the notes after them.", "structure": {"cell": {"a": 4.469, "b": 5.476, "c": 6.55, "beta": 107.23}, "sites": [["Sr", "2e", 0.1563, 0.25, 0.2997], ["Se", "2e", 0.4326, 0.25, 0.8422], ["O", "2e", 0.8275, 0.25, 0.8899], ["O", "4f", 0.3222, 0.0103, 0.6708]], "relaxed_in": "r²SCAN", "starting_structure": "a measured one from the Crystallography Open Database"}, "values": {"host_band_gap_eV": 5.15, "stable_charges": [1, -1], "transition_levels": [{"charges": "+1/-1", "above_valence_band_eV": 3.73, "below_conduction_band_eV": 1.42}]}, "ground_state": {"method": "r²SCAN", "program": "our DFT code", "energy_above_hull_meV_per_atom": 0, "magnetic_order": "none"}, "notes_on_the_results": {"notes": ["VASP then ran HSE06 on three of the defect's structures and on the perfect cell, with the atoms held. Those are the states that were stable in r²SCAN or might become so, and the hybrid hasn't tested any other charge. The valence-band top is the perfect cell's highest level, moved by r²SCAN's step from its k-point to the true top, and the gap of 5.1 eV is HSE06's by our DFT code.", "As the Fermi level rises through the gap, the defect's charge goes from +1 to −1. (+1/−1) lies 3.73 eV above the valence-band top and 1.42 eV below the conduction-band bottom. It takes more than one electron at once (negative U), and there the charge 0 lies 0.58 eV higher.", "Counting from the valence-band top, the study from r²SCAN's energies, in the same gap, has (+1/0) at 3.48 eV; (0/−1) unsettled at 3.73 eV. That study's energy at a charge of 0 isn't plain r²SCAN's, whose self-interaction tends to spread a carrier. The trapped electron's energy is taken from its orbital, as calculated in the same structure without that carrier.", "At a charge of +1, it has 7 O at 2.34 to 2.43 Å, where Sr had 9 O at 2.62 to 3.02 Å (of which 2 O are now 3.43 to 3.55 Å away). At a charge of −1, it has 7 O at 2.01 to 2.56 Å, where Sr had 9 O at 2.62 to 3.02 Å (of which 2 O are now 3.24 to 3.71 Å away), and lies 0.3 Å off the site, and one O atom has moved 0.7 Å off its site.", "With self-interaction taken out, the study in r²SCAN traps an electron 1.67 eV from the conduction-band bottom, at a charge of 0. Methods can differ by half an eV or more on such a carrier, even on one structure.", "HSE06 often makes so wide a gap too narrow, by a few tenths of an eV or, in the widest, by over 2 eV, so levels may lie further from one edge or both than is given, and one just inside the true gap may be missed."]}, "run_times": {"this_property": ["Our DFT code, r²SCAN single point (10 atoms, 60 k-points): 7 s on 4 vCPUs (AMD EPYC).", "Our DFT code, HSE06 single point with band energies (10 atoms, 36 k-points, bands at 2 k-points): 23 s on 16 vCPUs (AMD EPYC).", "Our DFT code, r²SCAN single point with band energies (10 atoms, 144 k-points, bands at 4 k-points): 6 s on 4 vCPUs (AMD EPYC).", "Our DFT code, r²SCAN DFPT Γ-point phonons, permittivity and Born charges with their ground state (10 atoms, 60 k-points, further k-points of its own for the field's response): 18 s on 16 vCPUs (AMD EPYC).", "pydefect, finite-size charge corrections, 20 runs: 2 to 4 s each on 4 vCPUs, summing to 45 s.", "Its runs, timed or not, include those on the perfect crystal, and the semilocal search for the defect's structures."]}}